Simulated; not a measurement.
{"formula": "Hg3SeS", "space_group": "P2_1/m", "property": "Bader charges", "method": {"name": "r²SCAN+rVV10, with Bader's analysis of the density", "program": "our DFT code", "known_error": "In our tests on over 100 crystals, our DFT code's and VASP's mean charges of an element differed by 0.01 e in the median, and by about 0.3 e at most, in perchlorates, where our DFT code's match a calculation with all the electrons."}, "notes": ["Sites are numbered by element in the order of the structure's list, and are given only where an element's atoms differ by 0.05 e or more.", "A Bader charge is not an oxidation state: in a salt it's usually smaller, and in an alloy it also counts how the atoms share the space.", "Our own script averages the atoms' charges, and gives any maximum of the density on a bond between two like atoms of a non-metal or metalloid to those atoms.", "The values leave out spin–orbit coupling.", "The remaining notes are on the crystal's structure and ground state.", "Without spin–orbit coupling, a narrow gap in r²SCAN+rVV10 of a compound of Sb, Te, Hg or Tl can be too wide as well as too narrow."], "caution": "The crystal's structure or ground state is in some doubt; see the notes after the results.", "values": {"mean_charges_e": {"Hg": 0.32, "Se": -0.39, "S": -0.57}, "charges_of_unlike_sites_e": {"Hg1": 0.48, "Hg2": 0.04, "Hg3": 0.44}, "mean_basin_volumes_Å3": {"Hg": 27.2, "Se": 31.0, "S": 25.1}}, "structure": {"cell": {"a": 6.151, "b": 4.041, "c": 11.214, "beta": 98.57}, "sites": [["Hg", "2e", -0.0245, 0.25, 0.1501], ["Hg", "2e", 0.1189, 0.25, 0.5867], ["Hg", "2e", 0.4991, 0.25, 0.7893], ["Se", "2e", 0.3192, 0.25, 0.3098], ["S", "2e", 0.2424, 0.25, 0.9384]], "relaxed_in": "r²SCAN+rVV10", "starting_structure": "a calculated one from the Alexandria database"}, "ground_state": {"method": "r²SCAN+rVV10", "program": "our DFT code", "energy_above_hull_meV_per_atom": 93, "magnetic_order": "none"}, "notes_on_the_results": {"notes": ["The remaining notes are on the crystal's structure and ground state.", "The crystal's relaxation moved far from the starting structure."]}, "run_times": {"this_property": ["Our DFT code, r²SCAN+rVV10 single point with Bader charges (10 atoms, 150 k-points): 13 s on 16 vCPUs (Intel Xeon)."]}}